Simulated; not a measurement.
{"formula": "Zr10Si3Sb3", "space_group": "P-62m", "property": "electric field gradients and quadrupole couplings", "method": {"name": "r²SCAN", "program": "dft", "known_error": "In our tests on 74 crystals, 83 quadrupole couplings of various elements lay typically 10% from the measured ones, and within 25% four times in five, though small ones can be far off."}, "notes": ["The gradients are for atoms at rest. Vzz is the tensor's principal value of largest size. A coupling is the size of eQVzz/h, for the isotope's tabulated quadrupole moment Q (Stone, IAEA, INDC(NDS)-0833, 2021). A site's number counts its element's sites in the structure's order.", "Spin–orbit coupling is left out, which can move the gradients at and beside Sb. In our tests it moved some heavy elements' by next to nothing, and Bi's in Bi₂Se₃ by over half."], "caution": "Some of these results are doubtful; see the notes after them.", "structure": {"cell": {"a": 8.252, "c": 5.665}, "sites": [["Zr", "3f", 0.2562, 0, 0], ["Zr", "3g", 0.7523, 0, 0.5], ["Zr", "4h", "1/3", "2/3", 0.2411], ["Si", "3f", 0.6171, 0, 0], ["Sb", "3g", 0.3944, 0, 0.5]], "relaxed_in": "r²SCAN", "starting_structure": "a calculated one, made by putting other elements into a structure from the Materials Project or the Crystallography Open Database and relaxing it with the learned potential PET-OMat"}, "values": {"sites": {"Zr1": {"Vzz_1e21_V_per_m2": -7.24, "asymmetry": 0.01, "isotope": "91Zr", "quadrupole_coupling_size_MHz": 30.8, "highest_NQR_line_MHz": 9.25}, "Zr2": {"Vzz_1e21_V_per_m2": -3.4, "asymmetry": 0.72, "isotope": "91Zr", "quadrupole_coupling_size_MHz": 14.5, "highest_NQR_line_MHz": 4.01}, "Zr3": {"Vzz_1e21_V_per_m2": 1.24, "asymmetry": 0.0, "isotope": "91Zr", "quadrupole_coupling_size_MHz": 5.29, "highest_NQR_line_MHz": 1.59}, "Si": {"Vzz_1e21_V_per_m2": 2.63, "asymmetry": 0.87}, "Sb": {"Vzz_1e21_V_per_m2": 10.5, "asymmetry": 0.97, "Vzz_axis": "along c", "isotope": "121Sb", "quadrupole_coupling_size_MHz": 138, "highest_NQR_line_MHz": 36.6}}}, "ground_state": {"method": "r²SCAN", "program": "dft", "energy_above_hull_meV_per_atom": 83, "magnetic_order": "none"}, "notes_on_the_results": {"notes": ["By Löwdin's projections, Sb's p orbital along the axis of Vzz holds 1.18 electrons, and the two across it 1.24 each on average. These counts move charge from anions to cations, so they compare only between sites with like neighbours, and to about 0.03 electron. In our tests an imbalance of under 0.2 electron followed the gradient poorly.", "At Zr1, Zr2, Zr3 and Si, a coarser mesh of k-points may change the gradient by up to a quarter, or by 0.04 × 10²¹ V/m² where it is small.", "Where the asymmetry is near 1, Vzz's sign and axis say little."]}, "run_times": {"this_property": ["r²SCAN single point with electric field gradients (16 atoms, 704 k-points): 22 s on 16 vCPUs (AMD EPYC).", "r²SCAN single point with electric field gradients (16 atoms, 324 k-points): 57 s on 4 vCPUs (Intel Xeon).", "r²SCAN single point (16 atoms, 324 k-points): 60 s on 4 vCPUs (AMD EPYC).", "Together these used 14 vCPU-minutes."]}}